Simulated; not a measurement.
{"formula": "In2NpBr4Cl2", "space_group": "C2/m", "property": "relaxed structure and formation energy", "method": {"name": "r²SCAN+U (U = 1 eV on Np)", "program": "dft", "known_error": "On 18 oxides and halides of Np and Pu in our tests, each left out of the fit of its elements' energies, it missed measured formation enthalpies by 0.04 eV per atom on average, but, partly against estimated enthalpies, it put some halides 0.05 to 0.27 too low."}, "notes": ["The values with spin–orbit coupling rest on a further run, with no atom moved and the spins started along c. All the others leave it out.", "The hull is built from a list of measured and predicted phases of these elements, in the same method. Most of those were relaxed by a learned potential and then loosely by DFT, which in a few left the potential's cell as it was.", "The energies of the metals with a U, and of O₂, F₂ and Cl₂, each have a shift that is fitted to measured formation enthalpies.", "In our tests on halides, partly against estimated enthalpies, the method favoured trivalent Np too much, by up to 0.25 eV per atom, which bears on the energy above the hull.", "Our list of phases has no other structure of this formula, so none was compared.", "The moments on neptunium are the spins alone, without the orbital moment, which opposes the spin and is usually as large or larger. The real moments on neptunium, and their order, may be quite different, or they may vanish.", "Neptunium has no stable isotope, so this crystal is radioactive.", "The formation energy isn't corrected for spin–orbit coupling.", "In our tests on NpO₂ and PuO₂, the gap in r²SCAN+U was 0.9 to 1.4 eV too narrow (against the measured gaps in McCleskey et al., J. Appl. Phys. 113, 013515, 2013).", "r²SCAN+U can choose the wrong magnetic order, or give one to a crystal that really has none."], "caution": "Some of these results are doubtful; see the notes after them.", "structure": {"cell": {"a": 12.825, "b": 7.688, "c": 6.521, "beta": 99.7}, "sites": [["In", "4i", 0.2985, 0, 0.7579], ["Np", "2a", 0, 0, 0], ["Br", "8j", 0.1083, 0.2519, 0.8117], ["Cl", "4i", 0.1536, 0, 0.3124]], "relaxed_in": "r²SCAN+U (U = 1 eV on Np)", "before_relaxation": {"source": "a calculated one from the Alexandria database", "space_group": "C2/m", "cell": {"a": 13.323, "b": 7.831, "c": 7.026, "beta": 107.95}, "sites": [["In", "4i", 0.277, 0, 0.7835], ["Np", "2a", 0, 0, 0], ["Br", "8j", 0.093, 0.2471, 0.8215], ["Cl", "4i", 0.1687, 0, 0.3065]]}}, "values": {"formation_energy_eV_per_atom": -1.378, "energy_above_hull_meV_per_atom": 135, "band_gap_eV": 1.58, "gap_is_direct": false, "least_direct_gap_eV": 1.62, "density_g_per_cm3": 4.49, "volume_Å3_per_atom": 35.21, "magnetic_order": "ferromagnetic", "kind_of_order_is_decided_in_this_method": false, "net_moment_μB_per_formula_unit": 3.0, "band_gap_with_spin_orbit_eV": 1.58, "dimensions_of_bonding": 3, "is_polar": false, "nearest_neighbours_Å": {"Np–Cl": 2.58, "Np–Br": 2.79, "In–Cl": 3.17}, "neighbours": {"In": "1 Cl at 3.17 Å and 4 Br (2 at 3.18 and 2 at 3.44 Å)", "Np": "2 Cl at 2.58 Å and 4 Br at 2.79 Å [NpCl₂Br₄ octahedron]", "Br": "1 Np at 2.79 Å and 2 In at 3.18 and 3.44 Å", "Cl": "1 Np at 2.58 Å and 1 In at 3.17 Å"}, "lowest_mixture_of_other_formulas": [{"formula": "In2Br3", "space_group": "P2_12_12_1", "share_of_atoms": 0.556, "formation_energy_eV_per_atom": -0.886, "structure_is_from": "the Materials Project"}, {"formula": "NpCl3", "space_group": "P6_3/m", "share_of_atoms": 0.296, "formation_energy_eV_per_atom": -2.461, "structure_is_from": "the Materials Project"}, {"formula": "NpBr3", "space_group": "P6_3/m", "share_of_atoms": 0.148, "formation_energy_eV_per_atom": -1.975, "structure_is_from": "the Materials Project"}], "energy_above_that_mixture_meV_per_atom": 135}, "notes_on_the_results": {"notes": ["DFT reaches this structure both by itself and after a learned potential has taken the relaxation's first steps. No distortion of lower symmetry was looked for, except any that an order of spins or orbitals brings, so the crystal may be unstable against one.", "The lowest orders that were compared lie within 1 meV per magnetic atom of each other, so in this method the crystal would order only below about 10 K, if at all, unless other pairs of spins couple more strongly.", "Through its 4 Br and 1 Cl, In shares edges with 2 In and 1 Np, and corners with 3 Np. Through its 4 Br and 2 Cl, Np shares edges with 2 In, and corners with 6 In.", "The formation energy is relative to tetragonal In, Np's fitted energy, solid Br₂ and Cl₂'s fitted energy.", "The magnetic order is undecided, since the lowest states are too close to rank with confidence.", "The gap depends on the order: in r²SCAN+U and on the same k-points, another state, with opposed spins and no net moment, has a gap that is 0.11 eV wider.", "Occupations of the f shells' natural orbitals, out of 1 for each spin, with U = 1 eV on Np: Np, majority 1.00 × 3, 0.17, 0.16, 0.15, 0.00 and minority 0.10, 0.09 × 2, 0.03 × 2, 0.02, 0.00. These 5f orbitals are found without spin–orbit coupling, which would mix them, so the real states are combinations of them.", "The electrons with a U may settle in several states, and this is the lowest that a search found in this cell.", "The band gap is indirect, from the zone-boundary point k = (0.5, 0.5, −0.5) to the zone-boundary point k = (1, 0, −0.5). Both edges of the gap belong to the majority spin. The least direct gap within one spin lies at the zone-boundary point k = (0.5, 0.5, −0.5). Here k is in the reciprocal axes of the conventional cell."]}, "run_times": {"relaxation_and_ground_state": ["The learned potential PET-OMat, first guess at the structure, which DFT may not use (9 atoms): 11 s on 4 vCPUs (AMD EPYC).", "r²SCAN+U single point, 17 runs: from 23 s (9 atoms, 24 k-points, light settings) to 2.4 min (9 atoms, 30 k-points, spin-polarised) on 4 vCPUs (Intel Xeon), summing to 17 min.", "r²SCAN+U single point, 5 runs (18 atoms, spin-polarised, light settings): from 10 s (30 k-points) to 30 s (18 k-points) on 16 vCPUs, summing to 1.7 min.", "r²SCAN+U search for the lowest filling of the orbitals, 3 runs (9 atoms, 9 k-points, spin-polarised, light settings): 21 to 36 s each on 4 vCPUs (Intel Xeon), summing to 87 s.", "r²SCAN+U relaxation, 10 runs (spin-polarised): from 25 s (9 atoms, 30 k-points, 2 steps) to 4.2 min (9 atoms, 30 k-points, 19 steps) on 16 vCPUs (Intel Xeon), summing to 17 min.", "r²SCAN+U single point with band energies, 3 runs (9 atoms, 144 k-points, spin-polarised): from 18 s (bands at 15 k-points) to 63 s (bands at 93 k-points) on 16 vCPUs, summing to 2.1 min.", "r²SCAN+U single point with band energies (9 atoms, 24 k-points, bands at 14 k-points, spin-polarised): 50 s on 4 vCPUs (Intel Xeon).", "r²SCAN+U+SOC single point with band energies (9 atoms, 24 k-points, bands at 14 k-points): 80 s on 16 vCPUs (Intel Xeon).", "Together these used 7.2 vCPU-hours."]}}